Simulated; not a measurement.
{"title": "Diffusion of Rh through CsCl-type RuSi, by Si vacancies", "series": ["Guests in CsCl-type RuSi, on the Si site", "Rh in silicides, on a non-metal's site"], "method": "Plane-wave PAW DFT in our DFT code, in a neutral periodic cell of the ideal crystal, of fixed size, at 0 K, with no zero-point energy or spin–orbit coupling. The learned potential PET-OMat-S 1.0 proposed starting structures, and gives none of the values. r²SCAN relaxed them with quicker settings: a 2×2×2 k-mesh, a smearing of 0.2 eV, coarser grids, larger cores for a host's late metals, and plane waves that fade out around 390 eV. r²SCAN's energies are single points at those structures, on a 6×6×6 mesh (interpolated from a coarser one) with that cutoff at 450 eV and a search for lower electronic and magnetic states, and are extrapolated from a smearing of 0.1 eV to none. PBEsol, RPBE and optB86b-vdW gave single points on the coarse mesh, with spin only where r²SCAN has moments and with those structures stretched to each one's own lattice, and take r²SCAN's correction for the mesh.", "search": "The potential found 14 forms and tried 71 paths between them. r²SCAN then made 21 relaxations, screened the saddles that could matter by single points, and made 12 climbing-image elastic bands, from bent starts. No saddle's vibrations were calculated. The search allows one vacancy, within 5.3 Å of the guest, and at most one host atom on a wrong site, so it leaves out clusters of vacancies. This is diffusion through the perfect lattice, while in a real film grain boundaries are often much faster.", "definitions": "The migration barrier is the highest saddle of the lowest path found on which the guest can travel without end, over the defect's lowest form. The pair has to travel as a whole, so the vacancy must also get round the guest, or leave it and come back. A binding energy is positive where the two attract. The activation energies are the highest saddle over the lone guest on its site, with and without the cost of making the vacancy, and hold at low temperature while few guests are paired. But where a vacancy costs less than the binding energy, most guests on these sites are paired in equilibrium, so the one with equilibrium vacancies counts from the pair, and equals the migration barrier. Clusters aren't allowed for. A guest that prefers another sort of site has to pay that difference too. A removed host atom goes to a reservoir at either of two limits. Each is where the host meets that pure element (hexagonal close-packed Ru; diamond-cubic Si) or, if that comes first, where the other element's vacancies cost nothing. Each method has its own limits, which are named as in r²SCAN. These are outer bounds, which ignore antisites, the host's other compounds and any that the guest would form. A relaxation volume is by how much the defect would swell a free crystal, and directions are on the conventional cell's three axes.", "known_errors": "Against measurements, the main method's activation energies with equilibrium vacancies, taken at a pure element's chemical potential or midway between the two and not at these records' narrower limits, were 51% off on average (2.25 eV, and at worst 101% too high, for Mo in MoSi₂) for 10 cases in TiC, ZrC, NbC, NiAl, MoSi₂, TiSi₂, CoSi₂ and TiN, and 9 were too high. That misses our mark for the values. The other functionals erred alike. The cell's size and the search's limits explain a part. The rest, which wasn't tested, is probably that real samples are off stoichiometry, and diffuse by clusters of defects or along boundaries. So diffusion in a real film may be many decades faster. The barrier wasn't checked apart from the other terms. In tests, a final mesh 1.6 times as dense moved 9 barriers by 0.01 eV on average (0.4% of their size, and 0.03 eV at most), and 21 vacancies' formation energies by 0.03 eV on average (1.4% of their size, and 0.13 eV at most). Cells of twice the size moved 14 barriers by 0.09 eV on average (3.0% of their size, and 0.39 eV at most), and 12 vacancies' formation energies by 0.07 eV on average (2.3% of their size, and 0.29 eV at most). VASP in our DFT code's place moved 7 barriers by 0.01 eV on average (0.3% of their size, and 0.02 eV at most), and 4 vacancies' formation energies by 0.01 eV on average (0.3% of their size, and 0.02 eV at most). The search can miss a lower path or form. Of 53 routes that a test searched again, twice as hard and with other potentials, 4 ended with a saddle or a resting form over 0.1 eV lower, and 2 with one that much higher, by up to 23% of the barrier. Binding energies are less sure in proportion. The denser mesh moved 7 of them by 0.03 eV on average (9% of their size, and 0.06 eV at most), and the larger cells moved 10 by 0.04 eV (10%, and 0.14 eV at most).", "doubts": ["Some of these results are doubtful; see the notes after them."], "host": {"name": "CsCl-type RuSi", "structure": "CsCl type", "space_group": "Pm-3m (221)", "r²SCAN lattice constants, Å": [2.914, 2.914, 2.914], "r²SCAN bulk modulus, GPa": 279, "supercell": "108 sites, at least 12.36 Å from their images", "formation energy, eV per atom": {"r²SCAN": -0.65, "PBEsol": -0.71, "RPBE": -0.6, "optB86b-vdW": -0.59}, "r²SCAN mean Bader charges, e": {"Ru": -0.78, "Si": 0.78}, "r²SCAN chemical potentials, in eV from the pure elements'": {"Si-rich": {"Ru": -1.3, "Si": 0.0}}}, "values": {"migration barrier, eV": {"r²SCAN": 2.26, "PBEsol": 2.11, "RPBE": 1.93, "optB86b-vdW": 1.95}, "vacancy's formation energy, eV": {"against pure Si": {"PBEsol": 0.92, "RPBE": 0.47, "optB86b-vdW": 0.6}, "Ru-rich (where Si vacancies cost nothing)": {"r²SCAN": 0.0, "PBEsol": 0.0, "RPBE": 0.0, "optB86b-vdW": 0.0}, "Si-rich": {"PBEsol": 0.92, "RPBE": 0.47, "optB86b-vdW": 0.6}}, "activation energy with equilibrium vacancies, eV": {"Ru-rich (where Si vacancies cost nothing)": {"r²SCAN": 2.3, "PBEsol": 2.12, "RPBE": 1.93, "optB86b-vdW": 1.95}, "Si-rich": {"r²SCAN": 2.57, "PBEsol": 3.04, "RPBE": 2.37, "optB86b-vdW": 2.52}}, "binding energy of the lowest pair, eV": {"r²SCAN": -0.04, "PBEsol": -0.01, "RPBE": 0.03, "optB86b-vdW": 0.03}, "activation energy at a fixed concentration of vacancies, eV": {"r²SCAN": 2.3, "PBEsol": 2.12, "RPBE": 1.9, "optB86b-vdW": 1.92}, "r²SCAN binding energy of a pair 5.05 Å apart, eV": -0.13, "the path's highest hop that moves the guest": {"in which": "the guest moves 1.86 Å", "its top over the lowest pair, eV": {"r²SCAN": 2.03, "PBEsol": 1.86, "RPBE": 1.69, "optB86b-vdW": 1.7}}, "directions": "That barrier is for travel in all three dimensions."}, "rates": {"about": "Each is log₁₀ of a rate in s⁻¹, as ν exp(−E/kT) with that functional's energy. ν is 5.3 THz, the frequency in a sine-shaped well of the limiting hop's r²SCAN height, length and mass. That leaves out the entropy and the number of equivalent hops, which can add two or more decades, and an error of 0.1 eV is 0.75 decades at 400 °C.", "one pair's passages over the highest saddle": {"100 °C": {"r²SCAN": -17.7, "PBEsol": -15.7, "RPBE": -13.3, "optB86b-vdW": -13.7}, "400 °C": {"r²SCAN": -4.2, "PBEsol": -3.1, "RPBE": -1.7, "optB86b-vdW": -1.9}, "800 °C": {"r²SCAN": 2.1, "PBEsol": 2.8, "RPBE": 3.7, "optB86b-vdW": 3.6}}}, "the lowest form, in r²SCAN": {"form": "The guest is on a site of Si, 0.01 Å from its centre. Empty site: Si (4.1 Å from the guest).", "guest's nearest atoms' distances, Å": {"Ru": [2.57, 2.57, 2.59, 2.59, 2.59, 2.59, 2.6, 2.6], "Si": [2.86, 2.87, 2.87, 2.87, 2.88, 2.89]}, "guest's Bader charge, e": -0.2, "guest's Bader volume, Å³": 13.1, "guest's moment, μB": 0.0, "relaxation volume, Å³": -2.7, "atoms around the guest (x y z from it, Å)": "Ru 1.46 -1.54 1.45; Ru 1.46 1.54 1.45; Ru 1.49 -1.49 -1.51; Ru 1.49 1.49 -1.51; Ru -1.50 1.49 1.49; Ru -1.50 -1.49 1.49; Ru -1.50 1.49 -1.50; Ru -1.50 -1.49 -1.50; Si 0.09 0.00 2.86; Si 0.01 -2.87 0.01; Si 0.01 2.87 0.01; Si 2.87 0.00 0.09; Si -0.01 0.00 -2.88; Si -2.89 0.00 -0.01"}, "the highest saddle, in r²SCAN": {"on a hop in which": "an atom of Ru moves 1.95 Å", "that atom's nearest atoms' distances, Å": {"Si": [2.38, 2.39, 2.47, 2.55], "Ru": [2.55, 2.64, 2.75], "Rh": [2.67]}, "guest's nearest atoms' distances, Å": {"Si": [2.52, 2.54, 2.59, 3.23, 3.24, 3.24, 3.27], "Ru": [2.55, 2.56, 2.59, 2.67, 2.79, 2.8, 2.8, 3.12]}, "guest's Bader charge, e": -0.28, "guest's Bader volume, Å³": 14.3, "guest's moment, μB": 0.0, "relaxation volume, Å³": -0.2, "atoms around the guest (x y z from it, Å)": "Si -0.31 2.49 -0.30; Si -0.29 -0.30 2.51; Ru -1.94 1.17 1.17; Ru 1.16 1.16 -1.96; Ru 1.13 -2.03 1.14; Si 2.54 -0.36 -0.37; Ru 1.93 0.52 1.77; Ru -1.81 -1.79 1.14; Ru -1.81 1.14 -1.81; Ru 1.15 -1.80 -1.82; Ru -1.80 -1.80 -1.81; Si -3.20 -0.34 -0.34; Si -0.34 -0.35 -3.20; Si -0.34 -3.20 -0.34; Si 2.39 2.24 -0.05"}, "path": {"about": "Energies here are r²SCAN's with the quicker settings, over form A, which is the lowest with the final ones. These hops can be repeated without end, and each round advances the guest by 4.12 Å along [1 1 0] on average.", "forms": {"A": {"energy, eV": 0.0, "form": "The guest is on a site of Si, 0.01 Å from its centre. Empty site: Si (4.1 Å from the guest)."}, "B": {"energy, eV": 0.29, "form": "The guest is on a site of Si, 0.06 Å from its centre. Empty site: Si (2.9 Å from the guest)."}, "C": {"energy, eV": 1.56, "form": "The guest is on a site of Si, 0.69 Å from its centre. Empty or shared site: Ru (1.8 Å from the guest). An atom of Ru (3.0 Å from the guest) stands on a site of Si."}, "D": {"energy, eV": 0.75, "form": "The guest is on a site of Ru, 0.12 Å from its centre. Empty or shared site: Si (2.5 Å from the guest). An atom of Ru (2.6 Å from the guest) stands on a site of Si."}, "E": {"energy, eV": 1.04, "form": "The guest is on a site of Ru, 0.12 Å from its centre. Empty or shared site: Si (2.6 Å from the guest). An atom of Ru (2.6 Å from the guest) stands on a site of Si."}}, "hops": [{"from": "A", "to": "B", "in which": "an atom of Si moves 2.73 Å", "top, eV": 1.72}, {"from": "B", "to": "A", "in which": "an atom of Si moves 2.73 Å", "top, eV": 1.72}, {"from": "A", "to": "C", "in which": "an atom of Ru moves 1.95 Å", "top, eV": 2.26}, {"from": "C", "to": "D", "in which": "the guest moves 1.86 Å", "top, eV": 2.06}, {"from": "D", "to": "E", "in which": "an atom of Si moves 2.77 Å", "top, eV": 2.19}, {"from": "E", "to": "D", "in which": "an atom of Si moves 2.77 Å", "top, eV": 2.19}, {"from": "D", "to": "C", "in which": "the guest moves 1.86 Å", "top, eV": 2.06}, {"from": "C", "to": "A", "in which": "an atom of Ru moves 1.95 Å", "top, eV": 2.26}]}, "notes_on_the_results": {"doubts": ["A host atom's hop limits the path, and atoms can take wrong sites well under its top. Cycles with two host atoms on wrong sites weren't tried, so the barrier is an upper bound."]}, "run_times": ["r²SCAN relaxation of the perfect supercell, in our DFT code (108 atoms): 90 s on 16 vCPUs (Intel Xeon).", "r²SCAN single points at the full cutoff, on the fine mesh with a search for lower electronic states, and on the coarse mesh, in our DFT code, 9 runs (107 to 108 atoms): 41 to 67 s each on one H100.", "single points in PBEsol, RPBE, optB86b-vdW, in our DFT code, 4 runs (107 to 108 atoms): 11 to 27 s each on one H100.", "relaxations of a reference crystal or molecule in each functional, in our DFT code, 8 runs (1 to 8 atoms): 6 to 13 s each on 8 vCPUs (AMD EPYC).", "a search for forms and paths with the learned potential PET-OMat-S 1.0, which only proposes structures (107 atoms): 620 s on 8 vCPUs (AMD EPYC).", "a stretch of the search for the lowest path, which is many r²SCAN relaxations and elastic bands, in our DFT code (107 atoms): 191 s on one H100.", "a search for single sites' forms with the learned potential PET-OMat-S 1.0, which only proposes structures, 2 runs (107 to 108 atoms): 48 to 144 s each on 4 vCPUs (AMD EPYC, Intel Xeon).", "r²SCAN relaxations of one site, in our DFT code, 2 runs (107 to 108 atoms): 81 to 140 s each on 8 vCPUs (AMD EPYC, AMD EPYC 9755)."]}